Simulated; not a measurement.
{"formula": "Sr2Zn2O2SeS", "space_group": "P3m1", "property": "point defect", "of": {"defect": "F on O's site", "site": ["O", "1c", "2/3", "1/3", 0.9369]}, "method": {"name": "DD-RSH-CAM supercell at one k-point, with the atoms held where r²SCAN left them after a search in PBEsol, and corrected for its size", "program": "VASP 6.6.1, with our DFT code for the band gap and the permittivities, and pydefect 0.10.1 for the correction", "known_error": "Seventeen donors' levels were 0.19 eV from measured ones on average, but the six deeper than 0.1 eV were 0.4 off and the worst 1.7."}, "notes": ["Charges from +1 to −1 were calculated, in a supercell of 56 atoms whose images lie 10.5 Å apart. There, at one mean-value k-point, away from Γ, VASP relaxed twelve defect structures with PBEsol, and then, with r²SCAN, the best at each charge that the defect held. A relaxation stops, often at its first step in the second functional, once it is predicted to gain under 4 meV more in the first or 8 meV in the second, and that gain is counted. One that runs out of steps may have up to 50 meV left. The size correction (after Kumagai and Oba) uses a static permittivity of 9.2 to 10.9 by axis. Of two sites it is on the one that is lowest at a charge of +1, by 0.02 eV in PBEsol. Its other charges were started only there, and on another site its levels may differ.", "VASP then ran DD-RSH-CAM on four of the defect's structures and on the perfect cell, with the atoms held. Those are the states that were stable in r²SCAN or might become so, and the hybrid hasn't tested any other charge. The valence-band top is the perfect cell's highest level, moved by r²SCAN's step from its k-point to the true top, and the gap of 4.0 eV is DD-RSH-CAM's by our DFT code. DD-RSH-CAM's share of exact exchange falls from 100% at short range to 22% at long range, which is the inverse of the crystal's electronic permittivity, and is half way between at 0.4 Å.", "Only the nearest neighbours are listed, so longer bonds may be left out.", "In our tests on nine oxides of Zn, Cd or main-group metals, DD-RSH-CAM's gap was always wider than the measured one, by 0.7 eV on average. So this gap may be too wide, and levels may lie nearer one edge or both than is given.", "The remaining notes are on the crystal's structure and ground state.", "The gap in r²SCAN is typically 20 to 30% too narrow, by our tests."], "values": {"host_band_gap_eV": 3.99, "stable_charges": [1, -1], "transition_levels": [{"charges": "+1/-1", "above_valence_band_eV": 3.68, "below_conduction_band_eV": 0.31}]}, "structure": {"cell": {"a": 3.968, "c": 11.684}, "sites": [["Sr", "1a", 0, 0, 0], ["Sr", "1b", "1/3", "2/3", 0.4887], ["Zn", "1c", "2/3", "1/3", 0.2643], ["Zn", "1c", "2/3", "1/3", 0.7754], ["O", "1c", "2/3", "1/3", 0.4257], ["O", "1c", "2/3", "1/3", 0.9369], ["Se", "1a", 0, 0, 0.6931], ["S", "1b", "1/3", "2/3", 0.1945]], "relaxed_in": "r²SCAN", "starting_structure": "a calculated one from the Open Quantum Materials Database"}, "ground_state": {"method": "r²SCAN", "program": "our DFT code", "energy_above_hull_meV_per_atom": 3, "magnetic_order": "none"}, "notes_on_the_results": {"notes": ["As the Fermi level rises through the gap, the defect's charge goes from +1 to −1. (+1/−1) lies 3.68 eV above the valence-band top and 0.31 eV below the conduction-band bottom. It takes more than one electron at once (negative U), and there the charge 0 lies 0.28 eV higher by a hydrogen-like estimate.", "Counting from the valence-band top, the study from r²SCAN's energies, in HSE06's gap of 3.1 eV, has (+1/−1) at 2.92 eV. That puts (+1/−1) 0.18 eV below HSE06's conduction-band bottom.", "At a charge of +1, it has 1 Zn at 2.20 Å and 3 Sr at 2.51 Å, where O had 1 Zn at 1.89 Å and 3 Sr at 2.41 Å. At a charge of −1, it has 1 Zn at 2.20 Å and 3 Sr at 2.41 Å, where O had 1 Zn at 1.89 Å and 3 Sr at 2.41 Å (of which 1 Zn is now 3.09 Å away), and lies 1.5 Å off the site."]}, "run_times": {"this_property": ["Our DFT code, r²SCAN DFPT permittivity and Born charges with their ground state (8 atoms, 144 k-points, further k-points of its own for the field's response): 23 s on 16 vCPUs (AMD EPYC).", "Our DFT code, RPA@r²SCAN dielectric matrix at one q-point with its ground state (8 atoms, 4 k-points, 665 empty bands, 150 eV screening cutoff): 10 s on 16 vCPUs (AMD EPYC).", "Our DFT code, DD-RSH-CAM single point (8 atoms, 72 k-points): 36 s on 16 vCPUs (AMD EPYC).", "Our DFT code, r²SCAN single point (8 atoms, 72 k-points): 7 s on 4 vCPUs (AMD EPYC).", "Our DFT code, HSE06 single point (8 atoms, 72 k-points): 36 s on 16 vCPUs (AMD EPYC).", "Our DFT code, r²SCAN single point with band energies (8 atoms, 144 k-points, bands at 4 k-points): 7 s on 4 vCPUs (AMD EPYC).", "Our DFT code, r²SCAN DFPT Γ-point phonons, permittivity and Born charges with their ground state (8 atoms, 144 k-points, further k-points of its own for the field's response): 40 s on 16 vCPUs (AMD EPYC).", "pydefect, finite-size charge corrections, 16 runs: 2 to 3 s each on 4 vCPUs, summing to 38 s.", "Its runs, timed or not, include those on the perfect crystal, and the semilocal search for the defect's structures."]}}